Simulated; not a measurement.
{"molecule": "MoHF2", "what": "How difluorohydridomolybdenum ionises, takes up an electron and breaks into ions, in the gas", "formula": "HF2Mo", "about": "Each species is calculated as one molecule in vacuum, in its lowest form found. Molecules are chosen to fill series, and some have never been made.", "series": ["The ions of MHF2, in the gas", "The ions of MoF2X, in the gas", "The ions of MoHX2, in the gas", "The ions of MoHₙF2, in the gas", "The ions of MoH₃₋ₙFₙ, in the gas", "The ions of MoHFₙ, in the gas", "Ions by the loss of H from MHF2, in the gas", "Ions by the loss of X from MoF2X, in the gas", "Ions by the loss of H from MoHX2, in the gas", "Ions by the loss of H from MoH₃₋ₙFₙ, in the gas", "Ions by the loss of H from MoHFₙ, in the gas", "Ions by the loss of F from MHF2, in the gas", "Ions by the loss of F from MoF2X, in the gas", "Ions by the loss of X from MoHX2, in the gas", "Ions by the loss of F from MoHₙF2, in the gas", "Ions by the loss of F from MoH₃₋ₙFₙ, in the gas", "Ions by the loss of F from MoHFₙ, in the gas"], "method": {"program": "PySCF 2.15.1, with density fitting. Our own code converges most of its orbitals, by direct minimisation, moves the atoms, and does some of its sums in a faster order.", "structures": "Relaxed in ωB97X-D3(BJ) and def2-TZVP (def2-SVP on C and H past 12 atoms), with core potentials beyond Kr, and with diffuse s and p functions for an anion. Differences of its forces gave the harmonic vibrations. Hirshfeld's charges and spins rest on spherical, spin-restricted Hartree–Fock atoms in their ground configurations, with fractional fillings.", "search": "A neutral's shapes, conformers and spins were searched with the learned potential OrbMol-v2, and then with DFT. Each ion was relaxed in its likely spins, first in def2-SVP, from the neutral's structure, from forms that the potential proposed and, with up to 8 atoms, from stretched and bent ones. It's the lowest form that any start reached, even if its bonds changed. Other isomers weren't searched for, and may lie lower.", "energies": "Differences of single points on those structures, with all electrons and scalar relativity (X2C), in x2c-TZVPPall with diffuse s, p and d functions (on H, x2c-TZVPall with a diffuse s). Each electronic state is the lowest found in ωB97X-D3(BJ), and the other methods start from it. Open shells are unrestricted, and so is a singlet where that was found to lower it. The main method is ωB97M-V, whose VV10 term is added after convergence, and B2GP-PLYP is a double hybrid. Each species has the spin that is lowest in ωB97M-V, unless all three other functionals put another lower. PBE0, and r²SCAN more so, tend to spread a hole or an extra electron too widely, which makes such ions too stable. An anion counts only if it holds its electron, in ωB97M-V and at its own structure, since the energy of one that doesn't depends on the basis.", "CCSD(T)": "On BHandHLYP's determinant of the same state, in x2c-QZVPPall with diffuse s to f functions (on H, x2c-TZVPPall with diffuse s and p). The empty orbitals are cut to the natural ones with fillings over about 10⁻⁴, and MP2 adds the rest. The valence is correlated, with the outer core of groups 1 to 12 and the filled d shell of groups 13 and 14. It isn't extrapolated to a complete basis.", "shared_terms": "Every method's value includes the same spin–orbit shift, from two-component X2C with Boettger's screening, in a split-valence basis, with 30% exact and 70% non-collinear Slater exchange, whose spin part is scaled where a transition metal's spin would otherwise change. In tests that scaling itself lowered a state by up to 0.14 eV (2% of an ionisation energy), and which states had it isn't recorded. The shift can also miss much of a degenerate level's lowering, which matters most in small radicals of heavy metals. Adiabatic values and thresholds are for 0 K, with the same unscaled zero-point energies. Vertical ones have none. An affinity is positive where the anion lies below the neutral.", "neutrals_whose_search_was_refined_in_PBE0-D3(BJ)_in_dft": ["MoF2"]}, "checks_against_measurements": ["On 24 measured vertical ionisation energies of transition metals' compounds (d⁰ and d¹⁰ halides and oxides, metallocenes and two carbonyls), ωB97M-V is off by a mean of 0.22 eV (2.3%), which passes the limit of 5% that was set beforehand, as do its trends. It had no case like this one, so this counts as unchecked.", "On 23 measured adiabatic ionisation energies of transition metals' compounds (small oxides, carbonyls, Cp compounds and three monofluorides), ωB97M-V is off by a mean of 0.22 eV (2.9%), which passes the limit of 5% that was set beforehand, as do its trends. It had no case like this one, so this counts as unchecked.", "On 36 measured adiabatic electron affinities of transition metals' compounds (mostly oxides and carbonyls, with only two halides), ωB97M-V is off by a mean of 0.20 eV (9.8%), which passes the limit of 12% that was set beforehand, as do its trends. It had no case like this one, so this counts as unchecked.", "On 14 measured vertical detachment energies (two thirds of them of metal halides' closed-shell anions), ωB97M-V is off by a mean of 0.13 eV (2.7%), but that is too few to judge. It gave no value for 1 more. Its mean signed error is -2.0%, and its largest is 0.22 eV. Its differences between related molecules are 17% off, and 5 of the 5 that are clearly not zero have the right sign. The other methods' mean errors are PBE0-D3(BJ) 11.1% on 14, r²SCAN-D4 15.0% on 14, B2GP-PLYP-D3(BJ) 5.4% on 14, CCSD(T) 1.2% on 14.", "On 16 measured thresholds of dissociative ionisation (of halomethanes, three hydrides and three carbonyls), ωB97M-V is off by a mean of 0.25 eV (2.1%), which passes the limit of 3% that was set beforehand, as do its trends. It had no case like this one, so this counts as unchecked.", "Vertical affinities and the other thresholds have no check of their own."], "check_of_the_search": "120 of these molecules, of up to 25 atoms, were drawn at random and calculated again from other starts, with twice the search. Of 63 main-group ones, 59 kept their ionisation energies and adiabatic affinity within 0.05 eV (about 0.5% of an ionisation energy), and in 1 a value changed by over 0.2 eV or only one search found the ion. Of 57 with a transition metal, 54 kept their ionisation energies and adiabatic affinity within 0.05 eV (about 0.5% of an ionisation energy), and in none a value changed by over 0.2 eV or only one search found the ion.", "check_in_a_second_code": "Psi4 1.11 repeated ωB97M-V's single points for 56 small molecules drawn at random, from its own first guess and with no search for the electronic state. Of 99 adiabatic ionisation energies and affinities, 88 agree within 0.02 eV (about 0.2% of an ionisation energy, or 1% of an affinity), and 9 differ by over 0.1 eV. In 8 of those Psi4's total energies are the higher, as they would be if it stopped in a higher state. The median difference is 0.3 meV. ", "doubts": ["Some of these results are doubtful; see the notes after them."], "ionisation": {"vertical_ionisation_energy": {"eV": {"ωB97M-V": 9.39, "PBE0-D3(BJ)": 9.42, "r²SCAN-D4": 9.2, "B2GP-PLYP-D3(BJ)": 9.34, "CCSD(T)": 9.35}, "agreement": "They agree on its sign, and span 0.22 eV (2% of ωB97M-V's).", "of_which_eV": {"spin–orbit": -0.01}}, "adiabatic_ionisation_energy": {"eV": {"ωB97M-V": 9.03, "PBE0-D3(BJ)": 9.04, "r²SCAN-D4": 8.9, "B2GP-PLYP-D3(BJ)": 8.98, "CCSD(T)": 9.0}, "agreement": "They agree on its sign, and span 0.14 eV (2% of ωB97M-V's).", "of_which_eV": {"zero-point": 0.03, "spin–orbit": -0.01}}, "the_ion's_relaxation_from_the_neutral's_structure_in_ωB97M-V_eV": -0.39, "the_orbital_that_is_emptied_in_ωB97M-V": {"percent_on": {"Mo 4d": 78, "F 2p": 18}, "rms_radius_Å": 1.2, "without_that_electron_it_is_a": "triplet"}}, "attachment": {"vertical_electron_affinity": {"eV": {"ωB97M-V": 0.84, "PBE0-D3(BJ)": 0.72, "r²SCAN-D4": 0.73, "B2GP-PLYP-D3(BJ)": 0.83, "CCSD(T)": 0.87}, "agreement": "They agree on its sign, and span 0.15 eV (18% of ωB97M-V's).", "of_which_eV": {"spin–orbit": 0.02}}, "adiabatic_electron_affinity": {"eV": {"ωB97M-V": 1.33, "PBE0-D3(BJ)": 1.33, "r²SCAN-D4": 1.3, "B2GP-PLYP-D3(BJ)": 1.33, "CCSD(T)": 1.4}, "agreement": "They agree on its sign, and span 0.10 eV (8% of ωB97M-V's).", "of_which_eV": {"zero-point": 0.06, "spin–orbit": 0.0}}, "anion's_vertical_detachment_energy": {"eV": {"ωB97M-V": 2.05, "PBE0-D3(BJ)": 2.12, "r²SCAN-D4": 2.06, "B2GP-PLYP-D3(BJ)": 2.07, "CCSD(T)": 2.11}, "agreement": "They agree on its sign, and span 0.07 eV (3% of ωB97M-V's).", "of_which_eV": {"spin–orbit": 0.0}}, "the_ion's_relaxation_from_the_neutral's_structure_in_ωB97M-V_eV": -0.45, "the_extra_electron's_orbital_in_the_relaxed_anion_in_ωB97M-V": {"percent_on": {"Mo 4d": 77, "F 2p": 14, "Mo 5s": 5}, "rms_radius_Å": 1.4, "without_that_electron_it_is_a": "quartet"}}, "breaking": {"a_threshold_is": "The least energy that an electron has to bring, for two parts at rest in their lowest forms. An ion can appear later than that, since no barrier or rate of breaking is calculated, and attachment happens only at the molecule's resonances, which aren't calculated either. A negative threshold means that the step gives out energy. To break a bond into neutrals or an ion pair, an electron usually has to excite the molecule first, which can take several eV more than the energy given. Only the breaks that are listed were calculated, and another, such as one within a ligand or the loss of H2 or HX, may need less.", "breaks": [{"parts": [{"species": "MoF2", "name": "molybdenum difluoride", "spins": {"MoF2": "quintet", "MoF2⁺": "quartet", "MoF2⁻": "sextet"}, "in_ωB97M-V_eV": {"adiabatic ionisation energy": 8.67, "adiabatic electron affinity": 1.29}}, {"species": "H", "name": "hydrogen atom", "spins": {"H": "doublet", "H⁺": "singlet", "H⁻": "singlet"}, "in_ωB97M-V_eV": {"adiabatic ionisation energy": 13.45, "adiabatic electron affinity": 0.76}}], "thresholds": [{"bond dissociation energy at 0 K": "MoHF2 → MoF2 + H", "eV": {"ωB97M-V": 2.71, "PBE0-D3(BJ)": 2.59, "r²SCAN-D4": 2.65, "B2GP-PLYP-D3(BJ)": 2.61, "CCSD(T)": 2.68}, "agreement": "They agree on its sign, and span 0.12 eV (4% of ωB97M-V's).", "of_which_eV": {"zero-point": -0.17, "spin–orbit": 0.0}}, {"dissociative ionisation": "e⁻ + MoHF2 → MoF2⁺ + H + 2 e⁻", "eV": {"ωB97M-V": 11.38, "PBE0-D3(BJ)": 11.37, "r²SCAN-D4": 11.54, "B2GP-PLYP-D3(BJ)": 11.36, "CCSD(T)": 11.52}, "agreement": "They agree on its sign, and span 0.18 eV (2% of ωB97M-V's).", "of_which_eV": {"zero-point": -0.15, "spin–orbit": -0.04}, "dissociation_energy_of_MoHF2⁺_into_these_in_ωB97M-V_eV": 2.35}, {"dissociative ionisation": "e⁻ + MoHF2 → MoF2 + H⁺ + 2 e⁻", "eV": {"ωB97M-V": 16.16, "PBE0-D3(BJ)": 16.23, "r²SCAN-D4": 16.26, "B2GP-PLYP-D3(BJ)": 16.19, "CCSD(T)": 16.28}, "agreement": "They agree on its sign, and span 0.12 eV (1% of ωB97M-V's).", "of_which_eV": {"zero-point": -0.17, "spin–orbit": 0.0}, "dissociation_energy_of_MoHF2⁺_into_these_in_ωB97M-V_eV": 7.13}, {"dissociative attachment": "e⁻ + MoHF2 → MoF2⁻ + H", "eV": {"ωB97M-V": 1.42, "PBE0-D3(BJ)": 1.21, "r²SCAN-D4": 1.31, "B2GP-PLYP-D3(BJ)": 1.25, "CCSD(T)": 1.25}, "agreement": "They agree on its sign, and span 0.21 eV (15% of ωB97M-V's).", "of_which_eV": {"zero-point": -0.19, "spin–orbit": 0.0}, "dissociation_energy_of_MoHF2⁻_into_these_in_ωB97M-V_eV": 2.75}, {"dissociative attachment": "e⁻ + MoHF2 → MoF2 + H⁻", "eV": {"ωB97M-V": 1.94, "PBE0-D3(BJ)": 2.01, "r²SCAN-D4": 1.97, "B2GP-PLYP-D3(BJ)": 2.11, "CCSD(T)": 1.95}, "agreement": "They agree on its sign, and span 0.17 eV (9% of ωB97M-V's).", "of_which_eV": {"zero-point": -0.17, "spin–orbit": 0.0}, "dissociation_energy_of_MoHF2⁻_into_these_in_ωB97M-V_eV": 3.27}, {"ion pair": "e⁻ + MoHF2 → MoF2⁺ + H⁻ + e⁻", "eV": {"ωB97M-V": 10.62, "PBE0-D3(BJ)": 10.79, "r²SCAN-D4": 10.86, "B2GP-PLYP-D3(BJ)": 10.86, "CCSD(T)": 10.8}, "agreement": "They agree on its sign, and span 0.24 eV (2% of ωB97M-V's).", "of_which_eV": {"zero-point": -0.15, "spin–orbit": -0.04}}]}, {"parts": [{"species": "MoHF", "name": "fluorohydridomolybdenum", "spins": {"MoHF": "quintet", "MoHF⁺": "quartet", "MoHF⁻": "sextet"}, "in_ωB97M-V_eV": {"adiabatic ionisation energy": 8.45, "adiabatic electron affinity": 1.21}}, {"species": "F", "name": "fluorine atom", "spins": {"F": "doublet", "F⁺": "triplet", "F⁻": "singlet"}, "in_ωB97M-V_eV": {"adiabatic ionisation energy": 17.43, "adiabatic electron affinity": 3.34}}], "thresholds": [{"bond dissociation energy at 0 K": "MoHF2 → MoHF + F", "eV": {"ωB97M-V": 5.37, "PBE0-D3(BJ)": 5.23, "r²SCAN-D4": 5.36, "B2GP-PLYP-D3(BJ)": 5.37, "CCSD(T)": 5.37}, "agreement": "They agree on its sign, and span 0.14 eV (3% of ωB97M-V's).", "of_which_eV": {"zero-point": -0.07, "spin–orbit": 0.0}}, {"dissociative ionisation": "e⁻ + MoHF2 → MoHF⁺ + F + 2 e⁻", "eV": {"ωB97M-V": 13.82, "PBE0-D3(BJ)": 13.81, "r²SCAN-D4": 14.07, "B2GP-PLYP-D3(BJ)": 13.88, "CCSD(T)": 13.96}, "agreement": "They agree on its sign, and span 0.26 eV (2% of ωB97M-V's).", "of_which_eV": {"zero-point": -0.05, "spin–orbit": -0.02}, "dissociation_energy_of_MoHF2⁺_into_these_in_ωB97M-V_eV": 4.79}, {"dissociative ionisation": "e⁻ + MoHF2 → MoHF + F⁺ + 2 e⁻", "eV": {"ωB97M-V": 22.8, "PBE0-D3(BJ)": 22.66, "r²SCAN-D4": 22.89, "B2GP-PLYP-D3(BJ)": 22.73, "CCSD(T)": 22.69}, "agreement": "They agree on its sign, and span 0.23 eV (1% of ωB97M-V's).", "of_which_eV": {"zero-point": -0.07, "spin–orbit": 0.0}, "dissociation_energy_of_MoHF2⁺_into_these_in_ωB97M-V_eV": 13.77}, {"dissociative attachment": "e⁻ + MoHF2 → MoHF⁻ + F", "eV": {"ωB97M-V": 4.16, "PBE0-D3(BJ)": 3.97, "r²SCAN-D4": 4.14, "B2GP-PLYP-D3(BJ)": 4.14, "CCSD(T)": 4.03}, "agreement": "They agree on its sign, and span 0.19 eV (5% of ωB97M-V's).", "of_which_eV": {"zero-point": -0.11, "spin–orbit": 0.0}, "dissociation_energy_of_MoHF2⁻_into_these_in_ωB97M-V_eV": 5.48}, {"dissociative attachment": "e⁻ + MoHF2 → MoHF + F⁻", "eV": {"ωB97M-V": 2.04, "PBE0-D3(BJ)": 2.01, "r²SCAN-D4": 2.08, "B2GP-PLYP-D3(BJ)": 2.01, "CCSD(T)": 2.02}, "agreement": "They agree on its sign, and span 0.07 eV (3% of ωB97M-V's).", "of_which_eV": {"zero-point": -0.07, "spin–orbit": 0.0}, "dissociation_energy_of_MoHF2⁻_into_these_in_ωB97M-V_eV": 3.36}, {"ion pair": "e⁻ + MoHF2 → MoHF⁺ + F⁻ + e⁻", "eV": {"ωB97M-V": 10.48, "PBE0-D3(BJ)": 10.59, "r²SCAN-D4": 10.78, "B2GP-PLYP-D3(BJ)": 10.53, "CCSD(T)": 10.61}, "agreement": "They agree on its sign, and span 0.30 eV (3% of ωB97M-V's).", "of_which_eV": {"zero-point": -0.05, "spin–orbit": -0.01}}]}], "notes": ["In ωB97M-V the lowest dissociative ionisation here is e⁻ + MoHF2 → MoF2⁺ + H + 2 e⁻, at 11.38 eV. It's the lowest in the other methods too.", "In ωB97M-V the lowest dissociative attachment here is e⁻ + MoHF2 → MoF2⁻ + H, at 1.42 eV. It's the lowest in the other methods too."]}, "structures": [{"species": "MoHF2", "spin": "quartet", "⟨S²⟩_in_ωB97M-V": 3.76, "spins_relaxed": ["doublet", "quartet"], "electronic_energies_of_other_low_spins_over_this_one_eV": {"doublet": {"ωB97M-V": 0.43, "PBE0-D3(BJ)": 0.55, "r²SCAN-D4": 0.51, "B2GP-PLYP-D3(BJ)": 0.51, "note": "This is a mixture of spins (⟨S²⟩ is 1.21 in ωB97M-V), so the pure doublet's gap may differ much."}}, "starts_relaxed": {"by the learned potential": 34, "by DFT": 10}, "in_ωB97X-D3(BJ)": {"parts": [{"part": "Mo", "count": 1, "Hirshfeld_charge_e": 0.69, "Hirshfeld_spin": 2.82}, {"part": "H", "count": 1, "distances_Å": {"Mo–H": 1.715}, "Hirshfeld_charge_e": -0.14, "Hirshfeld_spin": 0.01}, {"part": "F", "count": 2, "distances_Å": {"Mo–F": 1.856}, "Hirshfeld_charge_e": -0.27, "Hirshfeld_spin": 0.08}], "angles_degrees": {"F–Mo–F": [127], "F–Mo–H": [117]}, "zero_point_energy_eV": 0.26, "harmonic_wavenumbers_cm⁻¹": "113 171 585 683 723 1915", "atoms_Å": "Mo 0.000 0.000 0.000; H -0.352 0.819 -1.465; F -1.344 -0.031 1.280; F 1.728 -0.648 0.195"}}, {"species": "MoHF2⁺", "spin": "triplet", "⟨S²⟩_in_ωB97M-V": 2.01, "spins_relaxed": ["singlet", "triplet", "quintet"], "electronic_energies_of_other_low_spins_over_this_one_eV": {"singlet": {"ωB97M-V": 0.24, "PBE0-D3(BJ)": 0.28, "r²SCAN-D4": 0.25, "B2GP-PLYP-D3(BJ)": 0.27, "note": "This is a mixture of spins (⟨S²⟩ is 0.76 in ωB97M-V), so the pure singlet's gap may differ much."}}, "starts_relaxed": {"by the learned potential": 44, "by DFT": 17}, "in_ωB97X-D3(BJ)": {"parts": [{"part": "Mo", "count": 1, "Hirshfeld_charge_e": 1.21, "Hirshfeld_spin": 1.94}, {"part": "H", "count": 1, "distances_Å": {"Mo–H": 1.665}, "Hirshfeld_charge_e": -0.01, "Hirshfeld_spin": 0.03}, {"part": "F", "count": 2, "distances_Å": {"Mo–F": 1.765}, "Hirshfeld_charge_e": -0.1, "Hirshfeld_spin": 0.01}], "angles_degrees": {"F–Mo–F": [140], "F–Mo–H": [110]}, "zero_point_energy_eV": 0.286, "harmonic_wavenumbers_cm⁻¹": "78 194 636 801 838 2066", "atoms_Å": "Mo 0.000 0.000 0.000; H -0.994 -0.369 -1.284; F 0.246 -1.429 1.006; F 0.453 1.705 -0.051"}}, {"species": "MoHF2⁻", "spin": "quintet", "⟨S²⟩_in_ωB97M-V": 6.01, "spins_relaxed": ["singlet", "triplet", "quintet"], "electronic_energies_of_other_low_spins_over_this_one_eV": {"triplet": {"ωB97M-V": 0.36, "PBE0-D3(BJ)": 0.54, "r²SCAN-D4": 0.48, "B2GP-PLYP-D3(BJ)": 0.43}}, "starts_relaxed": {"by the learned potential": 60, "by DFT": 24}, "in_ωB97X-D3(BJ)": {"parts": [{"part": "Mo", "count": 1, "Hirshfeld_charge_e": 0.16, "Hirshfeld_spin": 3.73}, {"part": "H", "count": 1, "distances_Å": {"Mo–H": 1.75}, "Hirshfeld_charge_e": -0.23, "Hirshfeld_spin": 0.04}, {"part": "F", "count": 2, "distances_Å": {"Mo–F": 2.031}, "Hirshfeld_charge_e": -0.46, "Hirshfeld_spin": 0.12}], "angles_degrees": {"F–Mo–F": [149], "F–Mo–H": [95, 116]}, "zero_point_energy_eV": 0.201, "harmonic_wavenumbers_cm⁻¹": "99 212 280 467 489 1692", "atoms_Å": "Mo 0.000 0.000 0.000; H -0.528 0.838 -1.442; F -1.769 0.205 0.977; F 1.908 -0.691 -0.006"}}], "notes_on_the_results": {"doubts": ["The quartet of MoF2⁻ lies too close to its sextet to be sure of its spin."]}, "run_times": ["search over shapes, conformers and spins, with the learned potential OrbMol-v2, 2 runs (3 to 4 atoms): 14 to 16 s each on 4 vCPUs (AMD EPYC).", "ωB97X-D3(BJ) relaxations of a neutral species, with its vibrations, and its single points in four functionals and with spin–orbit coupling, and its ions at that structure, its Hartree–Fock orbitals and its dipole in small fields, in PySCF, 5 runs (1 to 4 atoms): 6 to 534 s each on 4 vCPUs (AMD EPYC).", "CCSD(T) in a quadruple-zeta basis, in PySCF, 15 runs (3 to 4 atoms): 37 to 440 s each on 8 vCPUs (AMD EPYC, Intel Xeon).", "search over the ions' shapes, conformers and spins, with the learned potential OrbMol-v2, 3 runs (3 to 4 atoms): 19 to 25 s each on 4 vCPUs (AMD EPYC, Intel Xeon).", "ωB97X-D3(BJ) relaxations of a cation, with its vibrations, and its single points in four functionals and with spin–orbit coupling, in PySCF, 5 runs (1 to 4 atoms): 4 to 398 s each on 4 vCPUs (AMD EPYC).", "ωB97X-D3(BJ) relaxations of an anion, with its vibrations, and its single points in four functionals and with spin–orbit coupling, in PySCF, 5 runs (1 to 4 atoms): 4 to 551 s each on 4 vCPUs (AMD EPYC).", "CCSD(T) in a quadruple-zeta basis, in PySCF, 6 runs (1 atoms): 4 to 8 s each on 4 vCPUs (AMD EPYC)."]}